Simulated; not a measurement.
{"formula": "EuSn(PO4)2", "space_group": "C2/m", "property": "Mössbauer parameters", "of": {"nucleus": "119Sn"}, "method": {"name": "r²SCAN", "program": "dft", "known_error": "In our tests its isomer shifts missed 27 measured ones by 0.12 mm/s on average, and its splittings were typically a quarter off, and too large for tin(II)."}, "notes": ["The parameters are for atoms at rest. Velocities are for the γ ray of 23.87 keV. The splitting has the sign of eQVzz, for the excited level's tabulated quadrupole moment Q of −132 mb (Stone, IAEA, INDC(NDS)-0833, 2021).", "The hyperfine field rests on the calculated magnetic order, leaves out its orbital and dipolar parts, and isn't given as a value. At Sb in Pd₂MnSb it was 15% too large (Phys. Rev. C 13, OSTI 7362589).", "The isomer shift is against CaSnO₃ or SnO₂, from the density at the nucleus by a straight line that is fitted to the measured shifts of 27 sites. How well it ranks similar crystals hasn't been tested.", "Spin–orbit coupling is left out, which can move the gradients at and beside Eu and Sn. In our tests it moved some heavy elements' by next to nothing, and Bi's in Bi₂Se₃ by over half.", "The gradients are those of the magnetic state, whose order, uneven filling of the orbitals or slight distortion can give a site a gradient or an asymmetry that the structure's symmetry forbids.", "The remaining notes are on the crystal's structure and ground state.", "r²SCAN can make the volume of a compound of divalent Eu 5% too small.", "r²SCAN can choose the wrong magnetic order in a metal."], "caution": "The crystal's structure or ground state is in some doubt; see the notes after the results.", "structure": {"cell": {"a": 8.071, "b": 5.261, "c": 7.534, "beta": 93.47}, "sites": [["Eu", "2a", 0, 0, 0], ["Sn", "2c", 0, 0, 0.5], ["P", "4i", 0.3686, 0, 0.7193], ["O", "4i", 0.2458, 0, 0.5565], ["O", "4i", 0.2992, 0, 0.9003], ["O", "8j", 0.0203, 0.259, 0.2966]], "relaxed_in": "r²SCAN", "starting_structure": "a calculated one, made by putting other elements into a structure from the Materials Project or the Crystallography Open Database and relaxing it with the learned potential PET-OMat"}, "values": {"sites": {"Sn": {"isomer_shift_mm_per_s": -0.09, "quadrupole_splitting_mm_per_s": 0.44, "Vzz_1e21_V_per_m2": -5.31, "asymmetry": 0.22, "Vzz_axis": "towards a neighbouring O", "contact_hyperfine_field_T": null}}}, "ground_state": {"method": "r²SCAN", "program": "dft", "energy_above_hull_meV_per_atom": 16, "magnetic_order": "ferromagnetic", "kind_of_order_is_decided_in_this_method": false}, "notes_on_the_results": {"notes": ["At Sn the calculation gives a contact hyperfine field of +30.1 T, counted as positive along the crystal's net spin moment.", "By Löwdin's projections, Sn's valence shell holds 0.77 s and 1.38 p electrons, of which the p orbital along the axis of Vzz holds 0.46 electrons, and the two across it 0.46 each on average. These counts move charge from anions to cations, so they compare only between sites with like neighbours, and to about 0.03 electron. In our tests an imbalance of under 0.2 electron followed the gradient poorly. In a few test crystals an s electron was worth about +3.6 mm/s of shift, and a p electron −0.4.", "The remaining notes are on the crystal's structure and ground state.", "Another structure of this formula, one built by analogy with a form of SrSnP₂O₈, in space group C2/c, lies 6 meV per atom below the crystal.", "Going by its formulas, the lowest mixture of competing phases holds more trivalent Eu than the crystal does. r²SCAN binds that ion too weakly, and so puts the crystal too low against that mixture.", "The magnetic order is undecided, since the lowest states are too close to rank with confidence.", "r²SCAN puts europium's filled 4f states too high, which often closes a gap, and then makes its magnetic order unreliable. In that functional the crystal's electrons nearly fill whole bands, so the real one may well be a semiconductor.", "Spin–orbit coupling takes the ground state's density of states at the Fermi level from 0.10 to 0.00 per eV per atom."]}, "run_times": {"this_property": ["r²SCAN single point with electric field gradients, 2 runs (12 atoms, spin-polarised): 57 s (576 k-points) and 2.1 min (1,183 k-points) on 16 vCPUs (Intel Xeon).", "r²SCAN single point (12 atoms, 576 k-points, spin-polarised): 92 s on 16 vCPUs (Intel Xeon).", "Together these used 74 vCPU-minutes."]}}